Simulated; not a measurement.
{"formula": "Gd2IrO6", "space_group": "P2_12_12_1", "property": "band gap and magnetic moments under pressure", "method": {"name": "r²SCAN, from cells of slightly less and more volume with the shape and atoms relaxed, at 0 K", "program": "dft", "known_error": "In our tests of r²SCAN on nine mostly stiff crystals without moments, the gap's dE/d ln V was on average 1.0 eV from the measured one and its dE/dP 7 meV per GPa, though a soft crystal's error per GPa can be many times that, and those tests say nothing of a magnet's slopes."}, "notes": ["The slopes leave out spin–orbit coupling, which can change them.", "The remaining notes are on the crystal's structure and ground state.", "With spin–orbit coupling a gap in r²SCAN is usually too narrow, so it needn't be nearer the real one than the gap without.", "The magnetic orders were compared without spin–orbit coupling, which is strong on Ir, and can change which is lowest.", "r²SCAN can choose the wrong magnetic order, or give one to a crystal that really has none."], "caution": "Some of these results are doubtful; see the notes after them.", "values": {"gap_slope_with_pressure_meV_per_GPa": -3.7, "gap_slope_with_log_volume_eV": 0.51, "least_direct_gap_slope_with_log_volume_eV": 0.73, "log_moment_slope_with_log_volume": 0.05, "hydrostatic_bulk_modulus_GPa": 139}, "structure": {"cell": {"a": 5.303, "b": 9.189, "c": 9.9}, "sites": [["Gd", "4a", 0.0232, 0.1022, 0.4652], ["Gd", "4a", 0.0379, 0.2183, 0.8689], ["Ir", "4a", 0.0447, 0.4962, 0.3534], ["O", "4a", 0.0703, 0.8477, 0.0232], ["O", "4a", 0.1597, 0.941, 0.2928], ["O", "4a", 0.1763, 0.6338, 0.8185], ["O", "4a", 0.1846, 0.6404, 0.2374], ["O", "4a", 0.2303, 0.1122, 0.0705], ["O", "4a", 0.2499, 0.589, 0.4956]], "relaxed_in": "r²SCAN", "starting_structure": "a guess, made by putting other elements into another crystal's structure, and relaxing or resizing it with learned potentials"}, "ground_state": {"method": "r²SCAN", "program": "dft", "energy_above_hull_meV_per_atom": 0, "band_gap_eV": 1.02, "band_gap_with_spin_orbit_eV": 0.81, "magnetic_order": "antiferromagnetic"}, "notes_on_the_results": {"notes": ["With 2% less and more volume (steps of 0.02 in ln V), and the shape and atoms relaxed, in the same magnetic order, the pressure changes by +2.88 and −2.68 GPa, which is a bulk modulus of 139 GPa. Each 1% of volume changes a by 0.26%, b by 0.34% and c by 0.40%.", "The r²SCAN gap changes by −11 meV when squeezed and by +10 meV when stretched, so dE/d ln V is 0.51 eV and dE/dP is −3.7 meV per GPa.", "The least direct gap changes by −16 meV when squeezed and by +13 meV when stretched, so its dE/d ln V is 0.73 eV and its dE/dP is −5.3 meV per GPa.", "The integral of the spin density's size, which is 1.87 μB per atom, changes by −0.10% when squeezed and by +0.10% when stretched, so d ln m/d ln V is 0.05.", "A slope of under 1 eV in the volume is within the method's error, so even its sign is unsure.", "The remaining notes are on the crystal's structure and ground state.", "The ground state's band edges weren't searched for again with spin–orbit coupling, so its gap with that may be too wide.", "Without a U, the gap in r²SCAN of a compound with moments on an open d shell can be several times too narrow."]}, "run_times": {"this_property": ["r²SCAN relaxation in a fixed cell, 7 runs (72 atoms, 48 k-points, spin-polarised): from 5.6 min (3 steps) to 9.2 min (5 steps) on 16 vCPUs (AMD EPYC), summing to 54 min.", "r²SCAN single point with band energies, 3 runs (72 atoms, 48 k-points, spin-polarised): from 3.7 min (bands at 24 k-points) to 5.0 min (bands at 42 k-points) on 16 vCPUs (AMD EPYC), summing to 13 min.", "Together these used 18 vCPU-hours."]}}